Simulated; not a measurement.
{"defect": "interstitial F", "place": "1.8 Å from the electrode's outer plane at interface 1", "stack": "amorphous HfO₂ and amorphous SiO₂ between TiN(001) electrodes with 1.7 more O per nm²", "series": ["Interstitial F, in a stack of amorphous HfO₂ and amorphous SiO₂ between TiN(001) electrodes with 1.7 more O per nm², by its depth", "Interstitials at interface 1, in a stack of amorphous HfO₂ and amorphous SiO₂ between TiN(001) electrodes with 1.7 more O per nm², by the element"], "model": "The clean cell has 311 atoms and an area of 116 Å², with sides of 10.8 and 10.8 Å. It repeats the electrode and the oxide with no vacuum, so it's a shorted capacitor with two interfaces, whose outer planes of metal are 23.0 Å apart. The amorphous HfO₂ lies at interface 1 and reaches 12.2 Å from it, and the amorphous SiO₂ at interface 2. The electrode is 5 atomic planes of rock-salt TiN(001). It has r²SCAN's lattice. The oxide has 2 O atoms beyond its formula for each interface. So thin a glass lies partly in layers along the electrodes. The clean stack has fields of its own, which a charged defect feels: its bands fall towards the boundary between the oxides from both sides, by about 1.2 eV through the SiO₂. The learned potential PET-MAD melted the oxide and cooled it over 19 ps to its bulk's density, with springs that kept the electrode whole, the silica fully bonded and the layers from mixing. r²SCAN took the lowest of 3 such stacks, tried 56 local disturbances on it (none of the last round lowered it by over 0.06 eV), and relaxed its atoms and period. It is one model, and a real interface has many structures. A barrier comes from a straight line through the oxide's inner potentials, extended towards the metal, though in a glass they can bend. ", "method": "Plane-wave PAW DFT, with waves that fade out about a cutoff of 510 eV and end at 561, a shifted 2×2×1 k-mesh and 0.2 eV of Gaussian smearing, extrapolated to none. The meta-GGA r²SCAN relaxed all the atoms. The screened hybrid HSE06, the meta-GGA LAK and the GGA PBEsol are single points on its structures. Each functional's last run had a search for lower electronic states, and a free spin unless a note says otherwise. A hybrid gives the oxide the widest gap of these, and is the least suited to the metal. The learned potential PET-MAD tried it in 14 voids of this region, and relaxed 28 more starts around the best. r²SCAN relaxed 5 of the resulting forms. Before r²SCAN's lowest form was chosen, another learned potential relaxed 64 distortions of the best so far, which gave no new form to try. The lattice is the clean stack's. Every formation energy includes r²SCAN's step to a 4×4×1 mesh, which is +0.02 eV. The oxide's band edges are its bulk's in the same functional, lined up by the potential at its inner atoms. A glass's lie in the tails of its bands. The cell is neutral, so any charge on the defect comes from the electrodes, whose Fermi level sets it. Every value is for this cell's 8.6 × 10¹³ defects per cm², with no correction to a lone defect. Inside the oxide that density favours smaller charges, lowers a positive defect's levels and raises a negative one's. No value has vibrations or temperature.", "known_errors": "Against 10 measured barriers for electrons, in stacks with stoichiometric interfaces, HSE06 was 1.34 eV off on average (42% of their size), mostly too low. That failed our check, as it did no better between like cases than predicting no change. Against 8 measured barriers for electrons, in stacks with oxidised interfaces, HSE06 was 0.80 eV off on average (25% of their size), mostly too low. That failed our check, as it did no better between like cases than predicting no change. A defect's shift of the barrier had the measured sign in 9 of 9 cases in HSE06, as a median over sites, though 7 of those medians were under 0.1 eV. No formation energy or size of a shift was checked. Where this model's barriers differ from a real gate's, a defect inside the oxide can take another charge there, and its energy differs by about its charge times that. In r²SCAN, doubling the cell's area (at one k-point) lowered the formation energies of charged defects inside the oxide by 0.07 to 0.21 eV in HfO₂ (four cases, averaging 3.5% of their mean size) and by 0.4 to 0.5 eV in SiO₂ (three, 23%). It moved two in amorphous Al₂O₃ by −0.1 and +0.7 eV, the second of which had rebuilt the small cell's glass, and two at an interface by up to 0.06 eV. A harder search, from other random starts, agreed within 0.02 eV in 22 of 23 sampled cases, and lowered one O vacancy in a glass by 1.4 eV (23%). Both used only PET-MAD. Further starts from another learned potential lowered 5 of 50 cases by over 0.1 eV, by a median of 0.4 eV (19%) and up to 4.8, and the method says whether this case had those. No search annealed, so a lower form can still be missed, above all in a glass.", "notes": ["In r²SCAN the bonding also changed over 5 Å from the defect (6 bonds), which is particular to this model, and the bands' shifts include that dipole."], "conventions": "A formation energy exchanges atoms with F₂ molecules. Edges and peaks count from the Fermi level, and the near atoms' places from the defect, with z rising through the oxide from interface 1 to 2. The barrier runs from the Fermi level to the oxide's conduction edge. The bands' shift fades towards a far electrode because the two are shorted. The barrier's shift follows that of the bands back to the nearer interface, and a positive one raises the electrode's effective work function. A peak is one in the density of Kohn–Sham states on the oxide's atoms near the defect, between −5 and +2.8 eV, and isn't a charge transition level. An orbital of both spins that lay wholly on those atoms would count as two states.", "formation_energy_eV": {"HSE06": -3.24, "LAK": -3.64, "r²SCAN": -3.5, "PBEsol": -3.08}, "shift_of_that_barrier_eV": {"HSE06": -0.2, "LAK": -0.17, "r²SCAN": -0.17, "PBEsol": -0.16}, "agreement_of_the_functionals": {"formation_energy": "the same sign in all, with a spread of 0.56 eV, or 17% of its mean size", "shift_of_the_barrier": "the same sign in all, with a spread of 0.04 eV, or 23% of its mean size"}, "relaxed_structure": {"r²SCAN": {"bonds_angstrom": {"F312": {"Ti129": 1.97, "Hf201": 2.14}}, "new_bonds_between_host_atoms_angstrom": {"Hf137–O178": 2.28, "O154–Hf218": 2.38, "Hf200–O202": 2.39}, "broken_bonds_angstrom": {"N111–Hf199": 3.14, "Hf133–O141": 3.27, "Hf136–O142": 3.28, "Hf149–O198": 3.05, "O183–Hf200": 3.17, "O192–Hf204": 3.09, "O203–Hf227": 3.56}, "largest_move_of_a_host_atom_angstrom": {"within 5 Å": 1.04, "beyond": 0.49}, "near_atoms_angstrom": {"F312": [0.0, 0.0, 0.0], "Ti129": [-0.37, -0.24, -1.92], "Hf201": [-0.92, 1.88, 0.43], "O175": [-1.44, 0.21, 1.74], "N121": [1.66, 0.23, -1.94], "O308": [1.12, 2.42, 0.1], "N122": [-0.9, 1.91, -1.76], "N127": [0.0, -2.24, -1.88], "O309": [2.33, -1.93, 0.33], "N111": [-2.49, -0.58, -1.79], "Hf137": [0.06, 0.51, 3.1], "O155": [1.98, 1.13, 2.25], "Ti125": [1.2, 2.33, -1.86], "O186": [1.25, -1.22, 2.73], "Ti128": [2.08, -1.79, -1.76], "Hf199": [-2.8, -1.21, 1.27], "O203": [-0.31, 2.38, 2.29]}}}, "electrons": {"HSE06": {"oxide_edges_nearest_the_defect_in_the_clean_stack_eV": {"valence": -4.18}, "those_edges_as_the_layer_of_defects_shifts_them_eV": {"valence": -4.14, "conduction": 1.41}, "peaks_that_it_adds_in_that_gap": "none found", "bader_electrons_gained_by_the_electrode": -0.58, "bader_charges": {"F312": -0.8, "Ti129": 1.99, "Hf201": 2.71}, "their_changes_from_the_clean_stack": {"Ti129": 0.11, "Hf201": 0.08}, "spin_on_the_near_atoms_muB": 0.0, "shift_of_the_oxide's_bands_eV_by_distance_from_that_interface": {"5 Å": 0.03, "8 Å": -0.16, "11 Å": -0.24, "15 Å": -0.16, "19 Å": -0.08}}, "LAK": {"oxide_edges_nearest_the_defect_in_the_clean_stack_eV": {"valence": -3.49}, "those_edges_as_the_layer_of_defects_shifts_them_eV": {"valence": -3.44, "conduction": 1.14}, "peaks_that_it_adds_in_that_gap": "none found", "bader_electrons_gained_by_the_electrode": -0.58, "bader_charges": {"F312": -0.79, "Ti129": 2.0, "Hf201": 2.72}, "their_changes_from_the_clean_stack": {"Ti129": 0.11, "Hf201": 0.07}, "spin_on_the_near_atoms_muB": 0.0, "shift_of_the_oxide's_bands_eV_by_distance_from_that_interface": {"5 Å": 0.04, "8 Å": -0.14, "11 Å": -0.21, "15 Å": -0.14, "19 Å": -0.06}}, "r²SCAN": {"oxide_edges_nearest_the_defect_in_the_clean_stack_eV": {"valence": -3.34}, "those_edges_as_the_layer_of_defects_shifts_them_eV": {"valence": -3.3, "conduction": 1.15}, "peaks_that_it_adds_in_that_gap": "none found", "bader_electrons_gained_by_the_electrode": -0.56, "bader_charges": {"F312": -0.78, "Ti129": 1.94, "Hf201": 2.66}, "their_changes_from_the_clean_stack": {"Ti129": 0.1, "Hf201": 0.07}, "spin_on_the_near_atoms_muB": 0.0, "shift_of_the_oxide's_bands_eV_by_distance_from_that_interface": {"5 Å": 0.04, "8 Å": -0.14, "11 Å": -0.21, "15 Å": -0.14, "19 Å": -0.06}}, "PBEsol": {"oxide_edges_nearest_the_defect_in_the_clean_stack_eV": {"valence": -2.91}, "those_edges_as_the_layer_of_defects_shifts_them_eV": {"valence": -2.87, "conduction": 1.03}, "peaks_that_it_adds_in_that_gap": "none found", "bader_electrons_gained_by_the_electrode": -0.53, "bader_charges": {"F312": -0.75, "Ti129": 1.84, "Hf201": 2.54}, "their_changes_from_the_clean_stack": {"Ti129": 0.1, "Hf201": 0.07}, "spin_on_the_near_atoms_muB": 0.0, "shift_of_the_oxide's_bands_eV_by_distance_from_that_interface": {"5 Å": 0.04, "8 Å": -0.13, "11 Å": -0.19, "15 Å": -0.13, "19 Å": -0.06}}}, "run_times": ["survey of an interstitial's places with the learned potential PET-MAD (312 atoms): 340 s on 16 vCPUs (AMD EPYC).", "search of the defect's forms with the learned potential PET-MAD (312 atoms): 581 s on 16 vCPUs (AMD EPYC).", "relaxation with r²SCAN, 7 runs (311 to 312 atoms): 142 to 914 s each on 16 vCPUs (AMD EPYC, Intel Xeon).", "single point with r²SCAN, 4 runs (311 to 312 atoms): 472 to 3,214 s each on 32 vCPUs (AMD EPYC, Intel Xeon).", "relaxations with a learned potential, and not DFT (312 atoms): 15 s on one shared H100.", "single point with HSE06 (311 atoms): 339 s on one H100.", "single point with HSE06 (312 atoms): 319 s on one H200.", "single point with LAK, 2 runs (311 to 312 atoms): 738 to 1,247 s each on 32 vCPUs (AMD EPYC).", "single point with PBEsol, 2 runs (311 to 312 atoms): 500 to 986 s each on 32 vCPUs (AMD EPYC, Intel Xeon)."]}